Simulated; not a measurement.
{"formula": "Cs3Y2BiTe6", "space_group": "C2/m", "property": "electric field gradients and quadrupole couplings", "method": {"name": "r²SCAN+rVV10", "program": "dft", "known_error": "In our tests on 74 crystals, 83 quadrupole couplings of various elements lay typically 10% from the measured ones, and within 25% four times in five, though small ones can be far off."}, "notes": ["The gradients are for atoms at rest. Vzz is the tensor's principal value of largest size. A coupling is the size of eQVzz/h, for the isotope's tabulated quadrupole moment Q (Stone, IAEA, INDC(NDS)-0833, 2021, and for Bi arXiv:2503.19488). A site's number counts its element's sites in the structure's order. The gradients are calculated with harder PAW data than usual, which can change the gradients at elements other than Bi by about a tenth.", "Spin–orbit coupling is left out, which can move the gradients at and beside Bi and Te. In our tests it moved some heavy elements' by next to nothing, and Bi's in Bi₂Se₃ by over half.", "The remaining notes are on the crystal's structure and ground state.", "Without spin–orbit coupling, the gap in r²SCAN+rVV10 of a compound of Pb, Bi or Po can be far wider than the real one, as it is in PbTe and Bi₂Te₃.", "With spin–orbit coupling a gap in r²SCAN+rVV10 is usually too narrow, so it needn't be nearer the real one than the gap without."], "structure": {"cell": {"a": 7.867, "b": 13.625, "c": 9.219, "beta": 106.52}, "sites": [["Cs", "2a", 0, 0, 0], ["Cs", "4g", 0, 0.3348, 0], ["Y", "4h", 0, 0.1669, 0.5], ["Bi", "2d", 0, 0.5, 0.5], ["Te", "4i", 0.226, 0, 0.6917], ["Te", "8j", 0.233, 0.3311, 0.6923]], "relaxed_in": "r²SCAN+rVV10", "starting_structure": "a calculated one from the Alexandria database"}, "values": {"sites": {"Cs1": {"Vzz_1e21_V_per_m2": -10.1, "asymmetry": 0.09, "isotope": "133Cs", "quadrupole_coupling_size_MHz": 0.841, "highest_NQR_line_MHz": 0.18}, "Cs2": {"Vzz_1e21_V_per_m2": -10.1, "asymmetry": 0.04, "isotope": "133Cs", "quadrupole_coupling_size_MHz": 0.84, "highest_NQR_line_MHz": 0.18}, "Y": {"Vzz_1e21_V_per_m2": 0.86, "asymmetry": 0.02}, "Bi": {"Vzz_1e21_V_per_m2": -7.59, "asymmetry": 0.02, "Vzz_axis": "at 57° to its shortest bond (to Te)", "isotope": "209Bi", "quadrupole_coupling_size_MHz": 77.5, "highest_NQR_line_MHz": 12.9}, "Te1": {"Vzz_1e21_V_per_m2": 20.1, "asymmetry": 0.09}, "Te2": {"Vzz_1e21_V_per_m2": 20.1, "asymmetry": 0.09}}}, "ground_state": {"method": "r²SCAN+rVV10", "program": "dft", "energy_above_hull_meV_per_atom": 4, "magnetic_order": "none"}, "notes_on_the_results": {"notes": ["By Löwdin's projections, Bi's p orbital along the axis of Vzz holds 0.84 electrons, and the two across it 0.80 each on average. These counts move charge from anions to cations, so they compare only between sites with like neighbours, and to about 0.03 electron. In our tests an imbalance of under 0.2 electron followed the gradient poorly."]}, "run_times": {"this_property": ["r²SCAN+rVV10 single point with electric field gradients (12 atoms, 100 k-points, 800 eV cutoff): 32 s on 16 vCPUs (Intel Xeon).", "r²SCAN+rVV10 single point (12 atoms, 100 k-points): 21 s on 16 vCPUs (Intel Xeon).", "Together these used 14 vCPU-minutes."]}}